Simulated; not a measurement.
{"formula": "In2(BF4)F", "space_group": "Cm", "property": "large polarons", "method": {"name": "r²SCAN+rVV10, by Fröhlich's model and Feynman's solution of it, from the band masses, the Born charges and the vibrations at Γ, with the response to a field in r²SCAN", "program": "dft", "known_error": "In our tests on six simple semiconductors and halides, the electrons' coupling lay within 20% of the value that follows from measurements in five (listed by Devreese, arXiv:cond-mat/0004497) and was half of it in CuCl (whose measured phonon we took from memory), and holes, edges of d or f bands and compounds of Pb, Bi or Po weren't tested."}, "notes": ["Spin–orbit coupling is left out. Where an edge is made of the levels of In, other than s levels, it can change that carrier's mass severalfold, and the other values change with the mass.", "Masses are in electron masses, at the polar phonons' energy from each band edge, and α is the Fröhlich coupling. The model leaves out short-range forces, which can trap a carrier whatever its α.", "Here k is in the reciprocal vectors of the cell that is given.", "The remaining notes are on the crystal's structure and ground state.", "The gap of a halide in r²SCAN+rVV10 is typically 25 to 35% too narrow, by our tests."], "caution": "Some of these results are doubtful; see the notes after them.", "structure": {"cell": {"a": 5.496, "b": 8.391, "c": 5.816, "beta": 104.47}, "sites": [["In", "4b", 0, 0.2232, 0], ["B", "2a", 0.3703, 0, 0.4653], ["F", "2a", 0.1222, 0, 0.3071], ["F", "2a", 0.5452, 0, 0.3303], ["F", "2a", 0.9545, 0, 0.8119], ["F", "4b", 0.3922, 0.1382, 0.6023]], "relaxed_in": "r²SCAN+rVV10", "starting_structure": "a calculated one from the Alexandria database"}, "values": {"electron_frohlich_coupling": 2.22, "electron_polaron_binding_meV": 67, "electron_polaron_mass_m_e": 0.28, "hole_frohlich_coupling": 2.92, "hole_polaron_binding_meV": 90, "hole_polaron_mass_m_e": 0.42, "mean_longitudinal_polar_phonon_meV": 26}, "ground_state": {"method": "r²SCAN+rVV10", "program": "dft", "energy_above_hull_meV_per_atom": 38, "magnetic_order": "none"}, "notes_on_the_results": {"notes": ["ε∞ is 7.10 and ε₀ is 16.5, and 1/ε∞ − 1/ε₀, as a mean over directions, is 0.122. The longitudinal polar modes that screen most lie between 9 and 134 meV. One mean stands for them only roughly.", "Electrons, at the zone-boundary point k = (0, 1, 0.5): the conductivity mass is 0.14, and α uses ⟨√m⟩² = 0.31. Summed over the polar modes, α is 2.22, and with a mean phonon of 29 meV the length √(ħ/2mω) is 20.5 Å. The polaron is bound by 66.6 meV, and its mass is 0.28. With the band's anisotropy, the coupling is taken to add to the polaron's mass as α = 3.19 would in a round band. By direction and band, the masses run from about 0.048 to 3.3 or more, so one mass stands for them only roughly. At 0.56 Å⁻¹ from this edge the band is still within 0.04 eV of it, where even the heaviest fitted mass would put it 0.36 eV away. So the band is flatter along that way than the model takes it to be, or has another valley there, and these carriers' values are rough.", "Holes, at the zone-boundary point k = (0, 1, 0): the conductivity mass is 0.15, and α uses ⟨√m⟩² = 0.50. Summed over the polar modes, α is 2.92, and with a mean phonon of 30 meV the length √(ħ/2mω) is 16.1 Å. The polaron is bound by 89.8 meV, and its mass is 0.42. With the band's anisotropy, the coupling is taken to add to the polaron's mass as α = 4.18 would in a round band. By direction and band, the masses run from about 0.058 to 7.9 or more, so one mass stands for them only roughly. At 0.59 Å⁻¹ from this edge the band is still within 0.02 eV of it, where even the heaviest fitted mass would put it 0.17 eV away. So the band is flatter along that way than the model takes it to be, or has another valley there, and these carriers' values are rough.", "With so narrow a calculated gap, ε∞ and a light band's mass can be far off, and the polarons' values with them."]}, "run_times": {"this_property": ["r²SCAN+rVV10 finite-difference Γ-point phonons with their ground state, 2 runs (8 atoms): 1.8 min (180 k-points) and 4.3 min (648 k-points) on 16 vCPUs (Intel Xeon).", "r²SCAN DFPT permittivity and Born charges with their ground state (8 atoms, 180 k-points, 500-point k-mesh for the density and further k-points of its own for the field's response): 66 s on 16 vCPUs (Intel Xeon).", "r²SCAN+rVV10 single point with band energies, 2 runs (8 atoms, 84 k-points, bands at 105 k-points): 37 to 40 s each on 4 vCPUs (Intel Xeon).", "Together these used 2.0 vCPU-hours."]}}